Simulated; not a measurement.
{"formula": "Cu3B7O13I", "space_group": "F-43c", "property": "phonon spectrum", "method": {"name": "harmonic phonons by finite displacements in r²SCAN", "program": "Our DFT code for the forces and phonopy 4.13 for the interpolation, with our own scripts for the force constants and sums", "known_error": "In our tests of r²SCAN, 11 of 136 crystals with a measured structure had an imaginary mode, and in 7 crystals whose lowest mode was at 20i to 73i cm⁻¹, VASP's lay within 9 cm⁻¹ of it."}, "notes": ["The force constants are from frozen waves at 4 distinct wavevectors, on a superlattice that is at least 16 Å across.", "Its magnetic state has less symmetry than its space group, as has any distortion that comes with it, which can split modes, and where it makes two kinds of one named point, the softer is listed.", "The LO–TO splitting is from Born charges and ε∞ found by perturbation theory in our DFT code with PBEsol+U, on the crystal as relaxed in PBEsol+U, with a U of 7 eV on Cu, so the longitudinal modes and the highest frequency are less sure than the rest.", "The zone's boundary is listed only where a wave doubles the cell.", "The dispersion's lines are in the reciprocal axes of the conventional cell, and run from Γ up to the wave that doubles the primitive cell. A point with * is interpolated, which is least sure for the lowest branches, and can make a real mode imaginary. At ζ = 0 the longitudinal modes have their shift for that direction. The moments make some equivalent directions unlike. Each line is only one of those, and its indices don't say which. Only the lowest and the highest modes are listed, and … stands for the rest.", "A negative frequency is an imaginary one.", "The values leave out spin–orbit coupling.", "The remaining notes are on the crystal's structure and ground state.", "r²SCAN binds monovalent Cu in halides too weakly against divalent Cu and the metal, by 0.3 to 0.5 eV for each Cu atom in our tests against measurement. So it makes the real CuCl, CuBr and CuI unstable, and halides with less Cu too stable.", "The ground state's band edges weren't searched for again with spin–orbit coupling, so its gap with that may be too wide. The ground state's two gaps alone don't show whether spin–orbit coupling has inverted the bands.", "With spin–orbit coupling a gap in r²SCAN is usually too narrow, unless the bands are inverted, so it needn't be nearer the real one than the gap without.", "r²SCAN can choose the wrong magnetic order, or give one to a crystal that really has none."], "caution": "Some of these results are doubtful; see the notes after them.", "structure": {"cell": {"a": 12.013}, "sites": [["Cu", "24c", 0, 0.25, 0.25], ["B", "24d", 0.25, 0, 0], ["B", "32e", 0.0807, 0.0807, 0.0807], ["O", "8a", 0, 0, 0], ["O", "96h", 0.0175, 0.0984, 0.18], ["I", "8b", 0.25, 0.25, 0.25]], "relaxed_in": "r²SCAN", "starting_structure": "a measured one from the Crystallography Open Database"}, "values": {"has_imaginary_modes": true, "most_imaginary_frequency_cm-1": -74, "most_imaginary_at": "Γ", "highest_frequency_cm-1": 1242, "optical_frequencies_at_gamma_cm-1": [-74, -71, -71, 71, 71, 90, 90, 90, 109, 109, 109, 151, 180, 180, 180, 190, 190, 190, 193, 193, 193, 215, 215, 215, 217, 218, 218, 243, 243, 270, 270, 270, 288, 288, 288, 330, 330, 330, 351, 351, 351, 377, 377, 377, 380, 397, 398, 398, 398, 412, 412, 434, 435, 435, 459, 459, 471, 471, 471, 482, 482, 482, 501, 501, 501, 550, 550, 550, 566, 566, 566, 579, 596, 596, 596, 609, 609, 609, 611, 611, 629, 673, 673, 673, 674, 674, 674, 713, 725, 725, 795, 795, 795, 809, 809, 809, 865, 865, 875, 875, 875, 883, 914, 955, 955, 955, 956, 956, 956, 964, 964, 964, 967, 967, 967, 990, 990, 1040, 1040, 1040, 1041, 1041, 1041, 1045, 1092, 1092, 1092, 1137, 1137, 1141, 1141, 1141, 1147, 1159, 1159, 1159, 1212, 1212, 1228, 1228, 1228], "frequencies_at_zone_boundary_cm-1": {"X": [-68, -66, -12, 53, 76, 89, 89, 92, 92, 94, 96, 103, 117, 117, 148, 148, 155, 155, 186, 199, 199, 202, 205, 212, 219, 224, 233, 234, 257, 266, 266, 272, 280, 280, 290, 294, 298, 300, 300, 313, 313, 316, 332, 336, 336, 353, 355, 360, 360, 393, 393, 407, 410, 418, 425, 434, 434, 445, 445, 470, 476, 490, 490, 494, 499, 506, 511, 511, 530, 533, 533, 542, 543, 556, 556, 567, 603, 603, 606, 616, 619, 632, 635, 635, 642, 657, 657, 720, 720, 724, 755, 755, 758, 767, 775, 775, 815, 815, 838, 842, 854, 854, 856, 869, 875, 918, 940, 940, 945, 952, 962, 962, 966, 966, 966, 971, 975, 975, 975, 999, 1016, 1029, 1029, 1063, 1063, 1073, 1094, 1101, 1113, 1113, 1120, 1120, 1125, 1141, 1154, 1172, 1173, 1173, 1178, 1193, 1209, 1215, 1215, 1242], "L": [-27, -27, -25, -25, 87, 87, 87, 87, 93, 93, 100, 100, 139, 139, 139, 139, 181, 181, 181, 181, 188, 188, 191, 191, 234, 234, 234, 234, 244, 244, 261, 261, 279, 279, 279, 279, 305, 305, 305, 305, 325, 325, 340, 340, 340, 340, 347, 347, 398, 398, 398, 398, 416, 416, 443, 443, 455, 455, 455, 455, 480, 480, 480, 480, 502, 502, 513, 513, 513, 513, 562, 562, 563, 563, 563, 563, 595, 595, 612, 612, 612, 612, 630, 630, 659, 659, 694, 694, 694, 694, 764, 764, 768, 768, 768, 768, 830, 830, 830, 830, 830, 830, 898, 898, 907, 907, 907, 907, 961, 961, 961, 961, 963, 963, 978, 978, 978, 978, 986, 986, 1028, 1028, 1045, 1045, 1045, 1045, 1116, 1116, 1116, 1116, 1118, 1118, 1122, 1122, 1159, 1159, 1159, 1159, 1211, 1211, 1212, 1212, 1220, 1220]}, "dispersion_cm-1": {"(ζ, 0, 0)": {"ζ = 0": [-73, -71, -21, 0, 0, 0, 71, 71, 90, 90, 90, 109, 109, 109, 151, 180, 180, 180, 190, 190, 190, 193, 193, 193, 215, 215, "…", 1159, 1159, 1212, 1212, 1223, 1228, 1228, 1228], "ζ = 1/2*": [-70, -68, 48, 53, 61, 62, 62, 91, 91, 91, 92, 110, 110, 134, 150, 164, 164, 170, 170, "…", 1187, 1203, 1222, 1222, 1223, 1238], "ζ = 1": [-68, -66, -12, 53, 76, 89, 89, 92, 92, 94, 96, 103, 117, 117, 148, 148, 155, 155, 186, "…", 1178, 1193, 1209, 1215, 1215, 1242]}, "(ζ, ζ, 0)": {"ζ = 0": [-74, -71, -19, 0, 0, 0, 71, 71, 90, 90, 90, 109, 109, 109, 151, 180, 180, 180, 190, 190, 190, 193, 193, 193, "…", 1159, 1159, 1212, 1212, 1223, 1228, 1228, 1228], "ζ = 1/2*": [-52, -40, 23, 33, 59, 84, 85, 91, 91, 93, 94, 116, 120, 137, 149, "…", 1210, 1211, 1214, 1226, 1227], "ζ = 1": [-68, -66, -12, 53, 76, 89, 89, 92, 92, 94, 96, 103, 117, 117, 148, 148, 155, 155, 186, "…", 1178, 1193, 1209, 1215, 1215, 1242]}, "(ζ, ζ, ζ)": {"ζ = 0": [-73, -71, -20, 0, 0, 0, 71, 71, 90, 90, 90, 109, 109, 109, 151, 180, 180, 180, 190, 190, 190, 193, 193, 193, "…", 1159, 1159, 1212, 1212, 1223, 1228, 1228, 1228], "ζ = 1/4*": [-64, -62, 41, 41, 42, 71, 71, 85, 91, 91, 92, 115, 115, 127, 138, 166, 166, 179, 179, "…", 1164, 1164, 1209, 1209, 1221, 1223, 1223, 1225], "ζ = 1/2": [-27, -27, -25, -25, 87, 87, 87, 87, 93, 93, 100, 100, 139, 139, 139, 139, 181, 181, 181, 181, 188, 188, 191, 191, 234, 234, 234, 234, 244, 244, 261, 261, 279, 279, 279, 279, 305, 305, 305, 305, "…", 1159, 1159, 1159, 1159, 1211, 1211, 1212, 1212, 1220, 1220]}}, "density_of_states": {"bin_width_cm-1": 100, "percent_of_modes": [6, 8, 10, 10, 10, 9, 7, 5, 6, 10, 5, 9, 3], "percent_imaginary": 1.8}, "mean_frequency_cm-1": null, "zero_point_energy_meV_per_atom": null, "vibrational_entropy_J_per_K_mol_atoms": null, "isochoric_heat_capacity_J_per_K_mol_atoms": null}, "ground_state": {"method": "r²SCAN", "program": "our DFT code", "energy_above_hull_meV_per_atom": 14, "magnetic_order": "antiferromagnetic"}, "notes_on_the_results": {"notes": ["There are imaginary modes at 4 of the 4 wavevectors that were calculated. The lowest calculated mode is 74i cm⁻¹ at Γ. It has 83% of its kinetic energy on Cu. Cu moves furthest. So the crystal would distort at 0 K, unless zero-point motion prevents it. Heat can make such a structure stable, which harmonic phonons can't show.", "The optical frequencies at Γ are without the shift of the longitudinal modes, which takes none above the highest.", "The sums over the modes don't count as values, since they need every mode to be real. With every imaginary mode, which is 1.8% of all, taken as a real one of the same size, the sums over the zone give a mean frequency of 598 cm⁻¹, a zero-point energy of 111.2 meV per atom, and at 298 K an entropy of 12.9 and a heat capacity of 13.8 J/(K·mol of atoms). The lowest gap in the spectrum runs from 795 to 809 cm⁻¹.", "The forces are those of its calculated antiferromagnetic order at 0 K.", "The remaining notes are on the crystal's structure and ground state.", "Without a U, the gap in r²SCAN of a compound with moments on an open d shell can be several times too narrow."]}, "run_times": {"this_property": ["Our DFT code, r²SCAN single point, 219 runs (spin-polarised): from 77 s (48 atoms, 128 k-points) to 9.8 min (96 atoms, 64 k-points) on 16 vCPUs, summing to 14 h.", "Our DFT code, PBEsol+U single point, 2 runs (48 atoms, 3×3×3 k-mesh, spin-polarised): 34 to 38 s each on 4 vCPUs (AMD EPYC).", "Our DFT code, PBEsol+U single point, 2 runs (48 atoms, spin-polarised): 40 s (128 k-points) and 52 s (5×5×5 k-mesh) on 16 vCPUs (AMD EPYC).", "Our DFT code, PBEsol+U search for the lowest filling of the orbitals (48 atoms, 2×2×2 k-mesh, spin-polarised, light settings): 67 s on 16 vCPUs (AMD EPYC).", "Our DFT code, PBEsol+U relaxation (48 atoms, 4×4×4 k-mesh, spin-polarised, 6 steps): 51 s on 16 vCPUs (AMD EPYC).", "Our DFT code, PBEsol+U single point with band energies, 2 runs (48 atoms, 5×5×5 k-mesh, spin-polarised): 61 s (bands at 25 k-points) and 1.9 min (bands at 81 k-points) on 16 vCPUs (AMD EPYC).", "Our DFT code, PBEsol+U DFPT permittivity and Born charges with their ground state (48 atoms, 4×4×4 k-mesh, further k-points of its own for the field's response, spin-polarised): 3.9 min on 16 vCPUs (AMD EPYC).", "phonopy, phonon spectrum and thermal properties from given force constants (48 atoms): 19 s on 4 vCPUs (AMD EPYC).", "phonopy, phonon density of states from given force constants (48 atoms): 8 s on 4 vCPUs (AMD EPYC).", "phonopy, phonon dispersion from given force constants (48 atoms): 2 s on 4 vCPUs (AMD EPYC).", "Together these used 224 vCPU-hours."]}}